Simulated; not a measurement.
{"formula": "CaTiO3", "space_group": "I4/mcm", "property": "dielectric response", "method": {"name": "r²SCAN perturbation theory, at 0 K", "program": "dft"}, "notes": ["The indices and the reflectance, at normal incidence, hold well below the gap and above the vibrations, and the polarisability is by Clausius and Mossotti's relation. A single permittivity is a mean over directions, and the single index and the reflectance follow from the mean electronic permittivity. The principal indices are listed lowest first, and the birefringence is their spread.", "Tensors have x along a and y in the plane of a and b, and a Born tensor is that of the atom at its site's listed position, with a row for each direction of the field. An element's sites are numbered in the structure's order.", "The listed frequencies are harmonic, at Γ and transverse, with each degenerate set given once, and a negative one is imaginary. Stability away from Γ wasn't calculated.", "The remaining notes are on the crystal's structure and ground state.", "The gap in r²SCAN is typically 20 to 30% too narrow, by our tests."], "values": {"static_permittivity": null, "electronic_permittivity": 5.65, "ionic_permittivity": null, "refractive_index": 2.38, "principal_refractive_indices": [2.374, 2.374, 2.383], "birefringence": 0.01, "reflectance_below_the_gap": 0.166, "electronic_polarisability_Å3_per_formula_unit": 8.11, "static_permittivity_tensor": null, "electronic_permittivity_tensor": [[5.63, 0, 0], [0, 5.63, 0], [0, 0, 5.68]], "born_charges_e": [{"site": "Ca", "mean": 2.46, "tensor": [[2.37, 0, 0], [0, 2.37, 0], [0, 0, 2.63]]}, {"site": "Ti", "mean": 6.91, "tensor": [[6.88, -0.76, 0], [0.76, 6.88, 0], [0, 0, 6.97]]}, {"site": "O1", "mean": -3.1, "tensor": [[-1.88, 0, 0], [0, -1.88, 0], [0, 0, -5.54]]}, {"site": "O2", "mean": -3.13, "tensor": [[-3.68, 1.75, 0], [1.75, -3.68, 0], [0, 0, -2.03]]}], "infrared_active_frequencies_cm-1": [-41, 132, 180, 230, 264, 438, 533, 566], "permittivity_that_each_adds": null, "other_optical_frequencies_cm-1": [-106, 193, 214, 293, 300, 440, 455, 471, 517, 526, 843], "highest_polar_longitudinal_frequency_cm-1": 814}, "measured": ["Measured on CaTiO3 (Pnma): electronic permittivity 6 (square of refractive index).", "Measured on CaTiO3 (Pnma): electronic permittivity 6 (from n squared).", "Measured on CaTiO3 (orthorhombic, Pnma): refractive index 2.33 (at 589 nm).", "Measured on CaTiO3 (Pnma): refractive index 2.35 (average index).", "Measured on CaTiO3 (perovskite, Pnma): refractive index 2.38 (at 589 nm, mean index).", "Measured on CaTiO3 (perovskite, orthorhombic, Pnma): size of the birefringence 0.002 (single crystal, at 589 nm)."], "structure": {"cell": {"a": 5.362, "c": 7.778}, "sites": [["Ca", "4b", 0, 0.5, 0.25], ["Ti", "4c", 0, 0, 0], ["O", "4a", 0, 0, 0.25], ["O", "8h", 0.1914, 0.6914, 0]], "relaxed_in": "r²SCAN", "starting_structure": "a calculated one from the Materials Project"}, "ground_state": {"method": "r²SCAN", "program": "dft", "energy_above_hull_meV_per_atom": 18, "magnetic_order": "none"}, "notes_on_the_results": {"notes": ["The static permittivity is too unsure to count as a result. A vibration at Γ is imaginary, at 106i cm⁻¹, so in r²SCAN the crystal would distort, unless zero-point motion or heat holds it. The ions' response holds only at a minimum. Moving the atoms along the vibration at 106i cm⁻¹ would lower the space group to C2/c or C2/m, or further, depending on how its components are combined. From the electrons and the real vibrations alone, the static permittivity would be 12.3 in the plane of a and b and 154 along c, with a mean of 59.5.", "The lowest optical vibration's kinetic energy is 90% O and 10% Ca, and the highest one's 100% O.", "By site, the lowest vibration's kinetic energy is 53% O1, 37% O2 and 10% Ca.", "The structure's symmetry forbids piezoelectricity.", "The remaining notes are on the crystal's structure and ground state.", "The crystal lies 18 meV per atom above another structure of this formula, a measured one (COD 1567488) in space group Pnma."], "on_the_method": {"known_error": "In our tests against measurements, in r²SCAN, electronic permittivities over 5, in transition metals' compounds, were typically 16% too high (12 crystals)."}}, "run_times": {"this_property": ["r²SCAN DFPT Γ-point phonons, permittivity and Born charges with their ground state (10 atoms, 5×5×5 k-mesh, 6×6×6 k-mesh for the field's response in a reduced basis): 1.8 min on 16 vCPUs (Intel Xeon)."]}}